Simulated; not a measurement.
{"formula": "PtSbSe4", "space_group": "C2/m", "property": "optical response and colour of a metal", "method": {"name": "r²SCAN+rVV10", "program": "dft", "known_error": "In our tests on 21 metals, its reflectance near 633 nm missed the measured one by 4 percentage points in the median, but by 19 to 28 in copper, TiN and AuAl₂, and in an earlier test by 38 in VN."}, "notes": ["The spectrum is that of independent particles, without local fields or spin–orbit coupling. The free electrons' damping isn't calculated, but taken as 0.1 eV. The transitions between bands are smeared by 0.1 eV, and their lifetimes, which would smooth peaks and dips, are left out.", "A reflectance is a flat surface's at normal incidence, and the colour is that of its mirror reflection in daylight. They and ε are means over polarisations. The film is free-standing and has that mean ε, and the sunlight is AM1.5G. The sphere is far smaller than the wavelength, and a value for a range is a mean over photon energy.", "Local fields would change ε most for light polarised perpendicular to its layers.", "The lowest plasmon is taken as the first energy at which ε₁ rises through zero with an ε₂ under 2, or under 5 if that zero is sharp. The strongest peak of energy loss can lie far higher. Over 8 eV ε₁ often grazes zero, so the plasmon can be many eV wide, and another zero could have counted. Its energy hasn't been tested against measurement."], "values": {"unscreened_plasma_energy_of_free_electrons_eV": 2.22, "least_unscreened_plasma_energy_over_polarisations_eV": 1.95, "polarisation_of_plasmon_and_onset": "in the direction in which the crystal conducts best", "lowest_plasmon_eV": 19.37, "interband_onset_eV": 0.33, "reflectance_percent": {"450 nm": 49, "550 nm": 44, "633 nm": 43, "650 nm": 42}, "permittivity_at_633_nm": {"ε1": 17, "ε2": 12}, "interband_ε2": {"0.5 eV": 5.3, "0.75 eV": 6.9, "1 eV": 7.0, "1.25 eV": 9.3, "1.5 eV": 8.6, "2 eV": 12, "3 eV": 19, "5 eV": 9.3}, "colour_CIELAB": {"L*": 72, "a*": 1, "b*": -5, "C*": 5}, "sunlight_absorbed_by_an_opaque_piece_percent": 58, "daylight_through_a_10_nm_film_percent": 27, "width_of_hyperbolic_range_eV": 0.0, "absorption_of_a_small_sphere_in_water_um2_per_um3": {"400 to 700 nm": 8.5, "700 to 1350 nm": 3.1}, "mean_interband_ε2_from_800_to_2500_nm": 7.6}, "structure": {"cell": {"a": 11.89, "b": 3.768, "c": 6.544, "beta": 101.05}, "sites": [["Pt", "2a", 0, 0, 0], ["Sb", "2d", 0, 0.5, 0.5], ["Se", "4i", 0.133, 0, 0.3494], ["Se", "4i", 0.3777, 0, 0.0955]], "relaxed_in": "r²SCAN+rVV10", "starting_structure": "a calculated one from the Alexandria database"}, "ground_state": {"method": "r²SCAN+rVV10", "program": "dft", "energy_above_hull_meV_per_atom": 47, "magnetic_order": "none"}, "notes_on_the_results": {"notes": ["The free electrons' plasma energy is 2.22 eV (2.3 along b, 2.3 at 32° from c and 2.0 at 43° from a). The plasmon is given for light polarised in the direction in which the crystal conducts best. That polarisation's ε₁ first rises through zero at 0.45 eV, but with an ε₂ of 8.9 that is too damped to count as a plasmon. The lowest zero that is sharp, or has little loss, is the plasmon at 19.37 eV.", "Up to 8 eV, the mean ε₂ of the transitions between bands has a local peak of 20 at 2.8 eV. For light polarised in the direction in which the crystal conducts best, the ε₂ of the transitions between bands first reaches 1 at 0.33 eV. A clear window, in which it stays under 1 just above the plasmon, is looked for only where the plasmon lies under 5 eV.", "The absorption of a small sphere of it in water has no strong, clear peak between 0.5 and 5 eV, but rises to 56 μm² per μm³ by 5 eV. The sphere's plasmon needs ε₁ near −3.5 and a small ε₂.", "From 3.58 eV to 4.94 eV, ε₁ is negative for one polarisation and positive for another, and that is the widest of several such stretches. But to count as hyperbolic it has to be larger in size than ε₂ in both, and no such range is 0.05 eV wide. Within that stretch it comes nearest at 4.29 eV, where ε is −4.9 + 14i nearly perpendicular to the ab plane and 3.6 + 11i at 5° from a."]}, "run_times": {"this_property": ["r²SCAN+rVV10 single point with independent-particle optics (6 atoms, 432 k-points, 95 bands, k·p interpolation between the k-points): 93 s on 4 vCPUs (AMD EPYC)."]}}